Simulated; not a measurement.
{"formula": "Cu2CoF6", "space_group": "P-1", "property": "altermagnetism and spin splitting", "method": {"name": "r²SCAN+U (U = 3 eV on Cu and 2.3 eV on Co)", "program": "dft", "known_error": "Its classing of a given order agreed with a second analysis for all 137 antiferromagnets in our tests, so it is as sure as the calculated order and structure."}, "notes": ["These values belong to the calculated collinear order, which may well not be the real one, and another order would have others.", "The remaining notes are on the crystal's structure and ground state.", "In our tests on five chlorides and bromides, the gap in r²SCAN with a U was up to 1.5 eV too narrow. We have tested no fluoride, whose gap may be several eV too narrow.", "r²SCAN+U can choose the wrong magnetic order, or give one to a crystal that really has none.", "Where Cu is beyond divalent, the gap and the moments can be false: r²SCAN with a U gave both to LaCuO₃, whose films are paramagnetic metals (Wang et al., arXiv:2504.07369, 2025).", "With a U, an order of the d orbitals can distort a crystal far more than it really does."], "caution": "The crystal's structure or ground state is in some doubt; see the notes after the results.", "structure": {"cell": {"a": 4.955, "b": 6.749, "c": 6.757, "alpha": 98.56, "beta": 102.58, "gamma": 103.27}, "sites": [["Cu", "2i", 0.1051, 0.0406, 0.2366], ["Cu", "2i", 0.3896, 0.7636, 0.9577], ["Co", "2i", 0.2541, 0.5975, 0.4043], ["F", "2i", 0.0709, 0.1859, 0.0105], ["F", "2i", 0.1398, 0.8609, 0.4148], ["F", "2i", 0.1653, 0.5813, 0.6971], ["F", "2i", 0.3347, 0.3022, 0.4174], ["F", "2i", 0.3563, 0.5848, 0.1372], ["F", "2i", 0.4268, 0.9913, 0.8136]], "relaxed_in": "r²SCAN+U (U = 3 eV on Cu and 2.3 eV on Co)", "starting_structure": "a calculated one from the Alexandria database"}, "values": {"is_altermagnet": false, "largest_spin_moment_within_a_sphere_μB": 2.6, "best_other_order_less_best_altermagnet_meV_per_magnetic_atom": -9.0}, "ground_state": {"method": "r²SCAN+U", "program": "dft", "energy_above_hull_meV_per_atom": 87, "magnetic_order": "antiferromagnetic", "kind_of_order_is_decided_in_this_method": false}, "notes_on_the_results": {"notes": ["In the calculated order, spins are opposed in all of the Cu1–Cu1 pairs at 3.06 Å and in none of the Co–Co pairs at 3.15 Å. An element's sites are numbered as they come in the structure. The real crystal's pattern can be another.", "It isn't an altermagnet, since a translation takes one spin's atoms to the other's, which makes the two spins' bands the same at every k-point. Of the orders that were searched, the best altermagnet lies 9 meV per Cu or Co atom higher. That compares the best order of each sort on the structure and k-points of the search's rougher runs, and so leaves out what each gains by relaxing.", "The remaining notes are on the crystal's structure and ground state.", "The crystal's structure is within 0.1 Å of space group C2/c.", "The crystal's relaxation began in space group C2/c with 18 atoms in the primitive cell, and didn't keep that symmetry.", "The magnetic order is undecided, since the lowest states are too close to rank with confidence."]}}